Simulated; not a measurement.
{"formula": "LiMnO2", "space_group": "I4_1/amd", "property": "band gap and magnetic moments under pressure", "method": {"name": "r²SCAN+U (U = 1.7 eV on Mn), from cells of slightly less and more volume with the shape and atoms relaxed, at 0 K", "program": "dft", "known_error": "In our tests of r²SCAN on nine mostly stiff crystals without moments, the gap's dE/d ln V was on average 1.0 eV from the measured one and its dE/dP 7 meV per GPa, though a soft crystal's error per GPa can be many times that, and those tests say nothing of a magnet's slopes."}, "notes": ["The remaining notes are on the crystal's structure and ground state.", "A real form can lie above another if it is made at high pressure or temperature. DFT can also misrank two forms, as r²SCAN puts rutile above anatase, and hcp Co above bcc.", "In our tests on oxides, the gap in r²SCAN with a U missed measured ones by 0.5 eV on average, and was about as often too wide as too narrow.", "r²SCAN+U can choose the wrong magnetic order, or give one to a crystal that really has none."], "caution": "The crystal's structure or ground state is in some doubt; see the notes after the results.", "structure": {"origin_choice": 2, "cell": {"a": 5.656, "c": 9.241}, "sites": [["Li", "8c", 0, 0, 0], ["Mn", "8d", 0, 0, 0.5], ["O", "16h", 0, 0.0187, 0.2494]], "relaxed_in": "r²SCAN+U (U = 1.7 eV on Mn)", "starting_structure": "a measured one from the Crystallography Open Database"}, "values": {"gap_slope_with_pressure_meV_per_GPa": -21.0, "gap_slope_with_log_volume_eV": 2.13, "least_direct_gap_slope_with_log_volume_eV": 2.1, "log_moment_slope_with_log_volume": 0.13, "hydrostatic_bulk_modulus_GPa": 101}, "ground_state": {"method": "r²SCAN+U", "program": "dft", "energy_above_hull_meV_per_atom": 17, "band_gap_eV": 1.91, "magnetic_order": "antiferromagnetic"}, "notes_on_the_results": {"notes": ["With 2% less and more volume (steps of 0.02 in ln V), and the shape and atoms relaxed, in the same magnetic order, the pressure changes by +2.16 and −1.89 GPa, which is a bulk modulus of 101 GPa. Each 1% of volume changes a by 0.13% and c by 0.74%.", "The r²SCAN+U gap changes by −45 meV when squeezed and by +41 meV when stretched, so dE/d ln V is 2.13 eV and dE/dP is −21.0 meV per GPa.", "The least direct gap changes by −44 meV when squeezed and by +40 meV when stretched, so its dE/d ln V is 2.10 eV and its dE/dP is −20.7 meV per GPa.", "The integral of the spin density's size, which is 1.02 μB per atom, changes by −0.27% when squeezed and by +0.26% when stretched, so d ln m/d ln V is 0.13.", "The remaining notes are on the crystal's structure and ground state.", "The crystal lies 17 meV per atom above another structure of this formula, one built by analogy with a form of LiDyO₂, in space group P2_1/c.", "In its magnetic order, a distortion strains the crystal by up to 0.2%, which is averaged out in the structure that is given."]}, "run_times": {"this_property": ["r²SCAN+U relaxation in a fixed cell, 8 runs (16 atoms, 245 k-points, spin-polarised): from 8 s (1 step) to 32 s (4 steps) on 16 vCPUs (AMD EPYC), summing to 2.5 min.", "r²SCAN+U single point with band energies, 3 runs (16 atoms, 245 k-points, bands at 77 k-points, spin-polarised): 9 to 21 s each on 16 vCPUs (AMD EPYC), summing to 44 s.", "Together these used 51 vCPU-minutes."]}}